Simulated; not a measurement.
{"formula": "Cu3PSe3S", "space_group": "Cm", "property": "surface energy and band edges", "of": {"face": "(0 1 0)", "terminations": ["half a plane of CuSe, with CuSe at 0.19 Å beneath it as cut", "half a plane of CuSe, with CuPSeS at 1.83 Å beneath it as cut"]}, "method": {"name": "r²SCAN on a slab, with HSE06 for the band edges that are marked so", "program": "dft", "known_error": "In our tests on ten faces, ionisation energies were on average 0.4 eV off in HSE06 and 0.8 in r²SCAN, and up to 1.1 and 1.7 too low (MgO), and seven faces' affinities 0.3 and 0.4 eV off on average, and up to 0.9 and 1.2; the surface energy is untested."}, "notes": ["The band edges given are the crystal's own.", "Broken P–Se bonds may be left dangling, and a face that rebonds can have a far lower energy and other band edges.", "The surface stress is rough: in our test on one face of a metal, it went from 0.8 to 1.9 N/m with the mesh and the thickness.", "The cut leaves half of one plane on each side, and a face that ends in a whole plane can have very different values.", "The cut breaks 9.8 Cu–Se (2.39 to 2.43 Å), 1.2 Cu–S (2.25 Å) and 1.2 P–Se (2.27 Å) bonds per nm², for the two new faces together.", "The slab's two sides differ, so its energy and stress are their means, and any pair of numbers is in the order of the terminations.", "The slab is bare and stoichiometric. A learned potential (PET-OMat) chose its cut and starting positions, from which r²SCAN relaxed it, with its middle held. A reconstruction may have been missed.", "The remaining notes are on the crystal's structure and ground state.", "r²SCAN puts Cu's and Ag's filled d levels too high, so such a compound's gap is typically 0.6 to 1.1 eV too narrow, and can close."], "caution": "Some of these results are doubtful; see the notes after them.", "structure": {"cell": {"a": 7.631, "b": 7.695, "c": 6.525, "beta": 125.21}, "sites": [["Cu", "2a", 0, 0, 0], ["Cu", "4b", 0.0215, 0.2646, 0.5257], ["P", "2a", 0.5215, 0, 0.0083], ["Se", "2a", 0.1551, 0, 0.7593], ["Se", "4b", 0.1388, 0.2603, 0.2568], ["S", "2a", 0.6315, 0, 0.7748]], "relaxed_in": "r²SCAN", "starting_structure": "a calculated one from the Open Quantum Materials Database", "slab": {"atoms": 80, "thickness_A": 19.2, "surface_cell": {"a": 7.63, "b": 10.66, "gamma": 89.4}}}, "values": {"mean_surface_energy_J_per_m2": 0.4, "ionisation_energy_eV": [5.19, 5.36], "electron_affinity_eV": [4.76, 4.93], "ionisation_energy_hse06_eV": [5.66, 5.87], "electron_affinity_hse06_eV": [4.53, 4.74], "work_function_eV": [5.23, 5.39], "mean_tensile_surface_stress_averaged_over_directions_N_per_m": 0.8, "outer_atoms_move_out_from_slab_middle_A": [{"Cu": -0.65, "Se": 0.47}, {"Cu": -0.78, "Se": 0.0}]}, "ground_state": {"method": "r²SCAN", "program": "dft", "energy_above_hull_meV_per_atom": 11, "magnetic_order": "none"}, "notes_on_the_results": {"notes": ["Relaxing moves Cu atoms by up to 1.0 Å, so the values are of a face that has rearranged, and may no longer end as it was cut.", "The slab has no gap, because its faces have states of their own or charge passes between them. Moments or a larger reconstruction could open a gap and lower the energy.", "HSE06 was run on a mesh that is coarse for a slab with no gap, so its band edges are less sure.", "Another cut of this face gives 0.36 J/m², as the mean of its two sides.", "The remaining notes are on the crystal's structure and ground state.", "The crystal lies 11 meV per atom above another structure of this formula, one from our own calculations in space group Pmn2_1."]}, "run_times": {"this_property": ["The learned potential PET-OMat, first guess at the structure, which DFT may not use (8 atoms): 16 s on 4 vCPUs (AMD EPYC).", "The learned potential PET-OMat, screening and relaxations of candidate slabs, 3 runs (at most 128 atoms): from 45 s (1 face) to 2.8 min (14 faces) on 16 vCPUs, summing to 4.7 min.", "r²SCAN single point, 23 runs: from 22 s (16 atoms, 105 k-points) to 7.5 min (80 atoms, 48 k-points, cell with vacuum) on 16 vCPUs, summing to 46 min.", "r²SCAN single point, 5 runs: from 32 s (24 atoms, 9 k-points, cell with vacuum) to 79 s (16 atoms, 108 k-points) on 4 vCPUs (AMD EPYC), summing to 4.0 min.", "r²SCAN relaxation in a fixed cell, 10 runs (cell with vacuum): from 42 s (24 atoms, 16 k-points, 5 steps) to 5.8 min (80 atoms, 20 k-points, 6 steps) on 16 vCPUs (AMD EPYC), summing to 22 min.", "HSE06 single point with band energies (8 atoms, 100 k-points, bands at 3 k-points): 33 s on 16 vCPUs (AMD EPYC).", "r²SCAN single point with band energies, 2 runs (8 atoms, bands at 1 k-point): 13 s (100 k-points) and 24 s (128 k-points) on 4 vCPUs (AMD EPYC).", "r²SCAN single point with band energies, 2 runs (cell with vacuum): 1.7 min (32 atoms, 36 k-points, bands at 38 k-points) and 4.5 min (80 atoms, 15 k-points, bands at 17 k-points) on 16 vCPUs (AMD EPYC).", "HSE06 single point, 4 runs (cell with vacuum): from 6.9 min (24 atoms, 9 k-points) to 91 min (48 atoms, 6 k-points) on 16 vCPUs (AMD EPYC), summing to 3.4 h.", "Together these used 76 vCPU-hours.", "These runs were for 5 cuts of its faces together."]}}